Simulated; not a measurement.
{"formula": "Ba2MnTiS6", "space_group": "R-3m", "property": "band gap", "method": {"name": "HSE06, without phonons or spin–orbit coupling", "program": "dft", "known_error": "In our tests on 44 magnetic insulators of 3d metals, HSE06 missed the measured gap, mostly an edge of absorption, by 0.7 eV on average, and was usually too wide."}, "notes": ["Whether the gap is direct is judged in the zone of the magnetic cell, which is twice as large as the crystal's primitive cell and folds its bands.", "HSE06 can hold up moments and open a false gap in a compound that is really a metal, as many with one d electron or a mixed valence are.", "The remaining notes are on the crystal's structure and ground state.", "r²SCAN can choose the wrong magnetic order, or give one to a crystal that really has none."], "caution": "The crystal's structure or ground state is in some doubt; see the notes after the results.", "values": {"band_gap_eV": 0.27, "gap_type": "indirect", "least_direct_gap_eV": 0.37}, "structure": {"cell": {"a": 6.772, "c": 33.907}, "sites": [["Ba", "6c", 0, 0, 0.1223], ["Ba", "6c", 0, 0, 0.2955], ["Mn", "3a", 0, 0, 0], ["Mn", "3b", 0, 0, 0.5], ["Ti", "6c", 0, 0, 0.4142], ["S", "18h", 0.1602, 0.8398, 0.4586], ["S", "18h", 0.1633, 0.8367, 0.0406]], "relaxed_in": "r²SCAN", "starting_structure": "a calculated one from the Alexandria database"}, "ground_state": {"method": "r²SCAN", "program": "dft", "energy_above_hull_meV_per_atom": 55, "band_gap_eV": 0.06, "magnetic_order": "antiferromagnetic"}, "notes_on_the_results": {"notes": ["The remaining notes are on the crystal's structure and ground state.", "Calculated moments can open a gap as narrow as this crystal's in one that is really a metal, as r²SCAN's do in TaSe₂, though a real gap may also be wider."]}, "run_times": {"this_property": ["HSE06 single point with band energies, 4 runs (40 atoms, 12 k-points, spin-polarised): from 2.4 min to 2.8 min (both of those: bands at 8 k-points) on 32 vCPUs (AMD EPYC), summing to 10 min.", "PBEsol+U single point, 6 runs (40 atoms, 9 k-points, spin-polarised): 20 to 40 s each on 4 vCPUs (AMD EPYC), summing to 2.8 min.", "PBEsol+U search for the lowest filling of the orbitals (40 atoms, 9 k-points, spin-polarised, light settings): 27 s on 4 vCPUs (AMD EPYC).", "Together these used 5.6 vCPU-hours."]}}